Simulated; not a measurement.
{"formula": "Zr3Al2N", "space_group": "P4_132", "property": "magnetic moments under pressure", "method": {"name": "r²SCAN, from cells of slightly less and more volume with the shape and atoms relaxed, at 0 K", "program": "dft", "known_error": "In our tests of r²SCAN on three strongly magnetic metals, the net moment's fall with pressure was within 12% of the measured one in two of them, but three times too small in YFe₂, and in 29 crystals whose d ln m/d ln V was 1 or more, another meta-GGA found no magnetic order in half, and typically differed by a factor of two in the rest."}, "caution": "The crystal's structure or ground state is in some doubt; see the notes after the results.", "structure": {"cell": {"a": 7.384}, "sites": [["Zr", "12d", 0.125, 0.2076, 0.4576], ["Al", "8c", 0.0732, 0.0732, 0.0732], ["N", "4a", 0.375, 0.375, 0.375]], "relaxed_in": "r²SCAN", "starting_structure": "a calculated one from the Alexandria database"}, "values": {"log_moment_slope_with_log_volume": 0.06, "hydrostatic_bulk_modulus_GPa": 148}, "ground_state": {"method": "r²SCAN", "program": "dft", "energy_above_hull_meV_per_atom": 55, "magnetic_order": "ferromagnetic", "kind_of_order_is_decided_in_this_method": false}, "notes_on_the_results": {"notes": ["With 2% less and more volume (steps of 0.02 in ln V), and the shape and atoms relaxed, in the same magnetic order, the pressure changes by +3.08 and −2.84 GPa, which is a bulk modulus of 148 GPa.", "The integral of the spin density's size, which is 0.10 μB per atom, changes by −0.27% when squeezed and by −0.03% when stretched, so d ln m/d ln V is 0.06. The net moment changes by +0.001 and −0.003 μB per formula unit.", "The remaining notes are on the crystal's structure and ground state.", "The magnetic order is undecided, since a rougher run with opposed spins, which are slight within the atomic spheres, ended near or below parallel spins and wasn't followed up. DFT often gives a metal weak moments that the real one lacks, so this one's may not be real."]}, "run_times": {"this_property": ["r²SCAN relaxation in a fixed cell, 3 runs (24 atoms, 256 k-points, spin-polarised): from 30 s (1 step) to 67 s (4 steps) on 16 vCPUs (AMD EPYC), summing to 2.6 min."]}}